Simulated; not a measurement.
{"formula": "Y(CN2)F", "space_group": "P2_1/m", "property": "point defect", "of": {"defect": "F on N's site", "site_is_one_of": [["N", "2e", 0.1381, 0.25, 0.8803], ["N", "2e", 0.5595, 0.25, 0.7831]]}, "method": {"name": "DD-RSH-CAM supercell at one k-point, with the atoms held where r²SCAN left them after a search in PBEsol, and corrected for its size", "program": "VASP 6.6.1, with our DFT code for the band gap and the permittivities, and pydefect 0.10.1 for the correction"}, "notes": ["Charges from +2 to 0 were calculated, in a supercell of 80 atoms whose images lie 10.5 Å apart. There, at one mean-value k-point, away from Γ, VASP relaxed eleven defect structures with PBEsol, and then, with r²SCAN, the best at each charge that the defect held. A relaxation stops, often at its first step in the second functional, once it is predicted to gain under 4 meV more in the first or 8 meV in the second, and that gain is counted. One that runs out of steps may have up to 50 meV left. The size correction (after Kumagai and Oba) uses a static permittivity of 8.2 to 13.9 by axis.", "Only the nearest neighbours are listed, so longer bonds may be left out.", "In our tests on seven alkali halides, DD-RSH-CAM's gap was within 0.45 eV of the measured one in five, and 0.8 and 1.3 eV too wide in the two fluorides. So this gap may be too wide, and levels may lie nearer one edge or both than is given.", "The remaining notes are on the crystal's structure and ground state.", "The gap in r²SCAN is typically 20 to 30% too narrow, by our tests."], "caution": "Some of these results are doubtful; see the notes after them.", "structure": {"cell": {"a": 5.421, "b": 3.504, "c": 6.452, "beta": 97.38}, "sites": [["Y", "2e", 0.1443, 0.25, 0.2687], ["C", "2e", 0.3517, 0.25, 0.8318], ["N", "2e", 0.1381, 0.25, 0.8803], ["N", "2e", 0.5595, 0.25, 0.7831], ["F", "2e", 0.8346, 0.25, 0.4867]], "relaxed_in": "r²SCAN", "starting_structure": "a calculated one from the Alexandria database"}, "values": {"host_band_gap_eV": 5.74, "stable_charges": [2, 0], "further_charges_may_be_stable": true, "transition_levels": [{"charges": "+2/0", "above_valence_band_eV": 1.65, "below_conduction_band_eV": 4.09}]}, "ground_state": {"method": "r²SCAN", "program": "our DFT code", "energy_above_hull_meV_per_atom": 12, "magnetic_order": "none"}, "notes_on_the_results": {"notes": ["VASP then ran DD-RSH-CAM on three of the defect's structures and on the perfect cell, with the atoms held. Those are the states that were stable in r²SCAN or might become so, and the hybrid hasn't tested any other charge. The valence-band top is the perfect cell's highest level, moved by r²SCAN's step from its k-point to the true top, and the gap of 5.7 eV is DD-RSH-CAM's by our DFT code. DD-RSH-CAM's share of exact exchange falls from 100% at short range to 26% at long range, which is the inverse of the crystal's electronic permittivity, and is half way between at 0.3 Å.", "As the Fermi level rises through the gap, the defect's charge goes from +2 to 0. (+2/0) lies 1.65 eV above the valence-band top and 4.09 eV below the conduction-band bottom. It takes more than one electron at once (negative U), and there the charge +1 lies 0.97 eV higher. No negative state was found to be stable in the gap.", "Counting from the valence-band top, the study from r²SCAN's energies, in HSE06's gap of 4.6 eV, has (+2/0) at 0.83 eV. That puts (+2/0) 3.73 eV below HSE06's conduction-band bottom.", "At a charge of +2, it has 3 Y at 2.26 to 2.45 Å, 1 C at 2.28 Å, 3 N at 2.49 to 2.69 Å and 1 F at 2.67 Å, where N had 1 C at 1.24 Å, 3 Y at 2.44 to 2.50 Å, 1 F at 2.84 Å and 1 N at 2.88 Å, and lies 0.4 Å off the site, and one N atom has moved 1.3 Å towards the defect's site. At a charge of 0, it has 3 Y at 2.29 to 2.40 Å, 1 F at 2.66 Å, 2 N at 2.69 Å and 1 C at 2.71 Å, where N had 1 C at 1.24 Å, 3 Y at 2.44 to 2.50 Å, 1 F at 2.84 Å and 2 N at 2.88 Å, and lies 0.4 Å off the site, and one C atom has moved 1.4 Å away from the defect's site.", "At a charge of 0, DD-RSH-CAM leaves a force of 1.5 eV/Å, net of any in the perfect cell, on an atom, so that state might gain up to some tenths of an eV by relaxing.", "It didn't settle on every site, so a lower one may have been missed. No run was made at a negative charge, since the search stops where PBEsol shows no level of the defect's own for more electrons, so such a state isn't ruled out."], "on_the_method": {"known_error": "This sort of defect wasn't checked systematically, but donors' levels deeper than 0.1 eV were 0.4 eV from measured ones on average, and anion vacancies' 0.2 eV."}}, "run_times": {"this_property": ["Our DFT code, r²SCAN DFPT permittivity and Born charges with their ground state (10 atoms, 80 k-points, further k-points of its own for the field's response): 7 s on 16 vCPUs (AMD EPYC).", "Our DFT code, RPA@r²SCAN dielectric matrix at one q-point with its ground state (10 atoms, 4 k-points, 1,091 empty bands, 150 eV screening cutoff): 18 s on 16 vCPUs (Intel Xeon).", "Our DFT code, DD-RSH-CAM single point (10 atoms, 48 k-points): 28 s on 16 vCPUs (Intel Xeon).", "Our DFT code, DD-RSH-CAM's screened stand-in single point with band energies (10 atoms, 48 k-points, bands at 1 k-point): 16 s on 16 vCPUs (AMD EPYC).", "Our DFT code, r²SCAN single point (10 atoms, 80 k-points): 6 s on 4 vCPUs (Intel Xeon).", "Our DFT code, HSE06 single point with band energies (10 atoms, 48 k-points, bands at 1 k-point): 19 s on 16 vCPUs (AMD EPYC).", "Our DFT code, r²SCAN single point with band energies (10 atoms, 160 k-points, bands at 4 k-points): 9 s on 4 vCPUs (Intel Xeon).", "Our DFT code, r²SCAN DFPT Γ-point phonons, permittivity and Born charges with their ground state (10 atoms, 80 k-points, further k-points of its own for the field's response): 14 s on 16 vCPUs (AMD EPYC).", "pydefect, finite-size charge corrections, 11 runs: 2 to 4 s each on 4 vCPUs, summing to 30 s.", "Its runs, timed or not, include those on the perfect crystal, and the semilocal search for the defect's structures."]}}